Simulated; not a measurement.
{"material": "amorphous SiO₂/largely crystalline HfO₂ with an oxide layer of Ce, at 10.9×10¹⁴ cations/cm²", "family": "thinner and thicker dipole layers between amorphous silica and largely crystalline hafnia", "design": {"dopant": "Ce", "codopant": null, "share": 50, "cations": 12}, "added_cations_1e14_per_cm2": {"Ce": 10.88}, "method": "Learned potentials made this structure. NEP89 quenched the two films, and PET-MAD relaxed them, and then, with every mass set to 25 u, melted the middle of the stack at 5000 K, held it at 3200 K for 4.5 ps, cooled it to 1400 K in 9 ps and then to 100 K, and relaxed it. r²SCAN at 500 eV (PAW, Γ point, dipole correction) then relaxed it for up to 12 steps, towards 0.12 eV/Å. Atoms tagged 0 stayed where the potentials put them, and those tagged 2 moved as one body. The undoped stacks' and crystalline oxides' values were calculated beforehand in the DFT code, with the same PAW files. A threshold shift is the vacuum step of a blank, which is the same stack with a layer of HfO₂, less this stack's. The blank's layer has as many cations as this one. What HSE06 adds to the blank is taken from a blank with eight. No cell was tested for whether bonds still join the silica to the hafnia.", "check_against_measurements": "At this dose the method failed its check. With La, Al and Y, mean shifts from the blank were 0.37 V off, where predicting no shift gives 0.29, though the three came out in the measured order. From the stack with no layer, which wasn't the check's zero, they were 0.20 V off. The measured values were interpolated or scaled from other doses, and the other elements and quantities are unchecked at this one. No measured shift was compared for Ce.", "limits": "There is no silicon channel, gate metal or fixed charge, and the layer was put at the interface by hand. The potentials have no explicit long-range electrostatics. PET-MAD's energies favour large dipoles more than r²SCAN's do, so it probably exaggerates differences between layers. The slab's free faces can set its gap. The melt's height is fixed by an assumed volume for each oxide, which the added thickness mostly repeats.", "note": "This is one small glass. Its step scatters from glass to glass by 0.6 to 1.2 V, depending on the layer, so only the mean of many is a prediction. A state's shares are as the DFT code divides it among the atoms, and another division would give other shares.", "zero_of_the_shifts": "The blank only adds HfO₂ to HfO₂, which should shift nothing, yet its vacuum step lies 0.41 ± 0.05 V from that of the stack with no layer, for an unknown cause. So the zero of these shifts is unsure by about that much, and those from the blank were mostly more negative than the measured ones.", "threshold_shift_of_all_cells_V": {"mean": -0.742, "standard_error": 0.063, "cells": 125, "mean_from_the_stack_with_no_layer": -0.341}, "r2SCAN": {"vacuum_step_hafnia_less_silica_eV": -1.258, "slab_gap_eV": 1.541, "highest_filled_state_shares": {"O": 0.93, "Si": 0.0, "Hf": 0.03, "Ce": 0.05}, "lowest_empty_state_shares": {"O": 0.04, "Si": 0.0, "Hf": 0.0, "Ce": 0.95}, "threshold_shift_V": -0.587, "largest_force_left_eV_per_angstrom": 0.105, "dopants": {"Ce": {"effective_coordination_number": 5.26, "oxygen_bond_angstrom": 2.248, "share_of_its_oxygens_on_Si": 0.38, "share_of_its_oxygens_on_Hf": 0.51}}, "Si_O_Si_bridges": 39, "oxygens_on_one_Si": 18, "O_O_bonds": 0}, "structure_from_the_learned_potentials": {"cell_angstrom": [10.5, 10.5, 31.0], "elements": "O O Si O O O O Si Si O O Si O O O Si O O Si Si Si O O Si O O O Si O O Si Si O O O O O Si Si O O O Si Si O O Si O O Si O O O O O O O O O Si O Si Si O O O O Si Si O O Si O Hf O Hf O Hf Hf O O Hf Hf O O O O Hf O O O O O O O Hf O Hf O Hf O Hf O O Hf O O Hf O O O Hf O Hf O O O O O Hf O O O Hf O O O O Hf Hf O Hf Hf Hf O O O Hf O O O O O Hf Ce O O O Ce O Ce O O Ce O O O Ce O Ce O O Ce Ce O O O O O O O Ce O Ce Ce O Ce O O O", "tags": "011101000101001110010010000011001100010010101110111010100001101011110111112211121121222211222112111112122111222222221111121112121221121222211222111111111111111111111111111111111111", "positions_angstrom": [[2.293, 9.936, 7.257], [5.736, 2.234, 12.197], [3.908, 10.2, 11.762], [2.512, 5.471, 10.819], [10.026, 10.475, 7.462], [2.984, 2.013, 21.368], [7.614, 9.796, 6.153], [3.198, 8.731, 6.662], [0.568, 2.601, 8.73], [1.783, 8.947, 14.132], [9.346, 1.275, 5.365], [4.126, 2.576, 12.112], [1.461, 1.271, 8.737], [9.196, 4.045, 5.496], [8.247, 4.98, 9.767], [7.323, 6.31, 9.512], [10.383, 9.301, 12.28], [6.15, 9.936, 8.309], [1.002, 10.329, 8.156], [9.151, 3.974, 10.652], [3.392, 6.002, 7.538], [3.493, 7.612, 7.815], [1.114, 7.008, 12.419], [0.441, 7.893, 5.862], [5.853, 1.203, 6.347], [0.282, 7.858, 7.504], [1.754, 5.787, 7.605], [6.083, 5.442, 6.804], [8.254, 7.633, 9.319], [3.927, 8.429, 17.522], [0.398, 6.431, 8.314], [9.341, 2.633, 6.286], [8.532, 6.248, 12.868], [3.951, 3.305, 10.672], [2.081, 8.043, 5.59], [0.166, 2.857, 7.188], [4.703, 9.292, 6.18], [3.013, 4.272, 9.821], [6.062, 10.117, 6.692], [10.09, 9.16, 5.281], [8.274, 5.257, 15.6], [6.029, 2.026, 8.808], [7.125, 6.971, 12.377], [9.2, 10.286, 6.057], [0.544, 9.544, 9.513], [1.614, 3.692, 9.29], [1.366, 8.692, 12.529], [9.614, 5.577, 7.718], [8.11, 1.433, 13.479], [1.315, 10.255, 15.075], [9.791, 2.786, 9.721], [6.267, 6.156, 8.247], [4.655, 9.631, 13.069], [4.55, 5.86, 6.337], [9.912, 8.748, 18.135], [10.116, 6.56, 5.35], [7.469, 5.895, 6.031], [5.995, 3.833, 6.808], [8.076, 2.392, 7.265], [6.142, 0.502, 9.548], [6.97, 3.607, 14.028], [9.087, 5.544, 6.142], [7.202, 2.593, 12.79], [3.85, 4.76, 8.508], [2.592, 9.194, 11.583], [5.989, 6.511, 13.427], [6.54, 6.512, 10.919], [1.01, 5.927, 11.179], [6.465, 2.39, 7.29], [10.42, 4.741, 11.427], [0.418, 6.715, 9.877], [9.403, 7.536, 17.166], [8.273, 8.561, 20.726], [8.079, 0.155, 21.32], [4.631, 0.568, 23.71], [8.123, 1.83, 25.289], [4.191, 4.069, 15.851], [0.974, 5.397, 21.474], [7.715, 4.75, 18.174], [6.369, 2.981, 25.718], [0.313, 4.262, 14.671], [6.082, 7.752, 17.768], [9.87, 4.415, 24.186], [3.326, 9.834, 22.092], [4.631, 5.818, 23.704], [9.876, 0.539, 25.663], [1.12, 0.573, 23.705], [4.625, 7.077, 25.286], [8.044, 6.92, 17.881], [4.364, 0.445, 16.597], [9.879, 8.23, 25.716], [8.127, 8.546, 23.902], [4.628, 8.544, 23.897], [6.265, 9.806, 22.107], [10.173, 7.043, 21.716], [4.624, 1.83, 25.289], [6.293, 4.394, 22.091], [4.588, 5.5, 21.558], [4.784, 10.358, 20.012], [7.901, 3.455, 21.238], [3.336, 7.112, 21.294], [1.121, 1.83, 25.287], [4.076, 5.091, 19.692], [1.12, 3.297, 23.896], [1.123, 7.081, 25.282], [6.055, 7.064, 21.894], [7.326, 3.18, 19.376], [0.895, 4.786, 18.214], [6.38, 0.54, 25.66], [4.623, 3.292, 23.894], [2.873, 5.788, 25.648], [9.876, 9.667, 24.189], [8.119, 5.823, 23.705], [2.872, 4.411, 24.183], [8.121, 3.296, 23.898], [1.115, 5.821, 23.702], [9.784, 4.42, 22.106], [9.252, 1.932, 21.434], [7.022, 3.302, 16.818], [4.665, 1.034, 21.657], [2.17, 3.327, 17.471], [2.874, 8.228, 25.714], [8.046, 5.426, 20.247], [4.763, 8.593, 21.296], [2.687, 5.745, 17.625], [6.374, 5.788, 25.662], [1.161, 6.389, 19.658], [6.374, 8.23, 25.719], [3.165, 7.071, 19.023], [6.379, 9.663, 24.191], [8.131, 0.572, 23.707], [4.09, 4.096, 17.89], [8.072, 6.826, 21.651], [6.372, 4.415, 24.188], [6.599, 1.76, 21.477], [9.871, 2.982, 25.716], [2.874, 0.538, 25.656], [8.125, 7.078, 25.29], [2.872, 2.979, 25.714], [2.804, 4.64, 22.126], [5.804, 5.469, 17.631], [1.126, 8.547, 23.892], [9.87, 5.789, 25.658], [2.877, 9.663, 24.189], [2.251, 3.065, 15.136], [6.62, 9.978, 14.989], [6.546, 9.622, 17.762], [8.173, 3.293, 11.714], [9.099, 9.29, 10.338], [8.298, 0.532, 19.356], [8.367, 9.805, 14.055], [3.498, 3.421, 13.326], [0.88, 0.597, 19.471], [4.657, 9.296, 15.184], [4.643, 2.284, 18.57], [5.66, 7.436, 15.831], [3.311, 1.182, 12.018], [0.92, 1.798, 21.385], [0.042, 6.39, 16.959], [0.199, 8.655, 20.338], [2.25, 8.828, 19.496], [2.189, 1.018, 14.585], [8.844, 2.966, 15.575], [10.068, 0.518, 17.643], [5.142, 7.585, 19.541], [10.012, 10.017, 21.952], [8.29, 1.051, 16.624], [7.592, 0.337, 10.268], [4.906, 10.441, 10.473], [10.217, 10.405, 14.988], [0.904, 3.864, 20.086], [5.975, 5.22, 15.149], [0.162, 2.108, 16.276], [6.541, 1.247, 18.102], [9.899, 6.142, 14.481], [7.604, 8.548, 12.272], [3.206, 10.485, 18.276], [1.6, 10.065, 16.674], [9.551, 4.053, 17.77], [9.059, 7.985, 15.617]]}, "structure_after_r2SCAN": {"cell_angstrom": [10.5, 10.5, 31.0], "elements": "O O Si O O O O Si Si O O Si O O O Si O O Si Si Si O O Si O O O Si O O Si Si O O O O O Si Si O O O Si Si O O Si O O Si O O O O O O O O O Si O Si Si O O O O Si Si O O Si O Hf O Hf O Hf Hf O O Hf Hf O O O O Hf O O O O O O O Hf O Hf O Hf O Hf O O Hf O O Hf O O O Hf O Hf O O O O O Hf O O O Hf O O O O Hf Hf O Hf Hf Hf O O O Hf O O O O O Hf Ce O O O Ce O Ce O O Ce O O O Ce O Ce O O Ce Ce O O O O O O O Ce O Ce Ce O Ce O O O", "tags": "011101000101001110010010000011001100010010101110111010100001101011110111112211121121222211222112111112122111222222221111121112121221121222211222111111111111111111111111111111111111", "positions_angstrom": [[2.293, 9.936, 7.257], [5.683, 2.217, 12.282], [3.842, 10.2, 11.7], [2.492, 5.441, 10.844], [10.026, 10.475, 7.462], [3.046, 2.122, 21.146], [7.614, 9.796, 6.153], [3.198, 8.731, 6.662], [0.568, 2.601, 8.73], [1.733, 8.961, 14.086], [9.346, 1.275, 5.365], [4.082, 2.565, 12.09], [1.461, 1.271, 8.737], [9.196, 4.045, 5.496], [8.251, 4.989, 9.729], [7.338, 6.321, 9.483], [10.336, 9.278, 12.245], [6.15, 9.936, 8.309], [1.002, 10.329, 8.156], [9.124, 3.969, 10.617], [3.392, 6.002, 7.538], [3.493, 7.612, 7.815], [1.092, 7.004, 12.406], [0.441, 7.893, 5.862], [5.853, 1.203, 6.347], [0.282, 7.858, 7.504], [1.754, 5.787, 7.605], [6.083, 5.442, 6.804], [8.278, 7.629, 9.28], [3.928, 8.531, 17.422], [0.398, 6.431, 8.314], [9.341, 2.633, 6.286], [8.483, 6.363, 12.901], [3.975, 3.306, 10.649], [2.081, 8.043, 5.59], [0.166, 2.857, 7.188], [4.703, 9.292, 6.18], [3.015, 4.266, 9.82], [6.062, 10.117, 6.692], [10.09, 9.16, 5.281], [8.276, 5.368, 15.629], [6.029, 2.026, 8.808], [7.095, 7.055, 12.325], [9.2, 10.286, 6.057], [0.541, 9.537, 9.504], [1.613, 3.69, 9.287], [1.324, 8.689, 12.489], [9.614, 5.577, 7.718], [8.123, 1.547, 13.487], [1.317, 10.311, 14.997], [9.788, 2.779, 9.713], [6.267, 6.156, 8.247], [4.567, 9.612, 13.005], [4.55, 5.86, 6.337], [9.958, 8.854, 18.084], [10.116, 6.56, 5.35], [7.469, 5.895, 6.031], [5.995, 3.833, 6.808], [8.076, 2.392, 7.265], [6.107, 0.511, 9.539], [7.017, 3.758, 13.942], [9.087, 5.544, 6.142], [7.167, 2.656, 12.77], [3.85, 4.76, 8.508], [2.523, 9.197, 11.52], [5.907, 6.664, 13.343], [6.552, 6.533, 10.88], [0.986, 5.906, 11.176], [6.465, 2.39, 7.29], [10.374, 4.738, 11.429], [0.418, 6.704, 9.877], [9.422, 7.666, 17.115], [8.332, 8.694, 20.658], [8.12, 0.297, 21.213], [4.677, 0.729, 23.586], [8.169, 1.991, 25.165], [4.225, 4.163, 15.753], [1.027, 5.536, 21.372], [7.777, 4.876, 18.042], [6.415, 3.142, 25.594], [0.323, 4.362, 14.619], [6.096, 7.87, 17.684], [9.915, 4.577, 24.063], [3.359, 9.994, 21.968], [4.676, 5.979, 23.581], [9.922, 0.701, 25.54], [1.166, 0.734, 23.582], [4.671, 7.239, 25.163], [8.059, 7.066, 17.814], [4.318, 0.604, 16.524], [9.925, 8.392, 25.592], [8.172, 8.707, 23.779], [4.674, 8.706, 23.774], [6.293, 9.964, 21.982], [10.211, 7.17, 21.613], [4.67, 1.991, 25.166], [6.354, 4.563, 21.961], [4.628, 5.643, 21.442], [4.832, 10.481, 19.889], [7.944, 3.597, 21.105], [3.36, 7.24, 21.188], [1.167, 1.992, 25.164], [4.11, 5.224, 19.576], [1.166, 3.458, 23.773], [1.168, 7.242, 25.159], [6.098, 7.215, 21.77], [7.397, 3.308, 19.241], [0.928, 4.88, 18.136], [6.426, 0.701, 25.537], [4.669, 3.453, 23.771], [2.919, 5.949, 25.525], [9.922, 9.829, 24.066], [8.165, 5.985, 23.582], [2.918, 4.572, 24.06], [8.167, 3.458, 23.775], [1.161, 5.982, 23.579], [9.826, 4.566, 21.98], [9.301, 2.075, 21.285], [7.048, 3.376, 16.717], [4.721, 1.172, 21.533], [2.216, 3.416, 17.418], [2.919, 8.389, 25.591], [8.102, 5.573, 20.104], [4.787, 8.73, 21.193], [2.706, 5.851, 17.506], [6.42, 5.949, 25.538], [1.188, 6.512, 19.552], [6.419, 8.391, 25.596], [3.176, 7.194, 18.91], [6.425, 9.824, 24.068], [8.177, 0.734, 23.584], [4.134, 4.22, 17.799], [8.097, 6.939, 21.552], [6.418, 4.576, 24.065], [6.65, 1.906, 21.334], [9.917, 3.143, 25.592], [2.919, 0.7, 25.533], [8.171, 7.239, 25.167], [2.918, 3.141, 25.59], [2.853, 4.76, 22.003], [5.847, 5.579, 17.515], [1.172, 8.709, 23.769], [9.916, 5.95, 25.535], [2.922, 9.825, 24.066], [2.26, 3.106, 15.109], [6.556, 10.167, 14.848], [6.524, 9.736, 17.589], [8.091, 3.28, 11.611], [9.061, 9.323, 10.292], [8.353, 0.621, 19.246], [8.344, 9.882, 14.007], [3.407, 3.425, 13.269], [0.928, 0.73, 19.377], [4.631, 9.423, 15.142], [4.678, 2.407, 18.471], [5.709, 7.573, 15.742], [3.253, 1.184, 11.957], [0.969, 1.919, 21.277], [0.044, 6.508, 16.899], [0.225, 8.773, 20.272], [2.28, 8.959, 19.42], [2.25, 1.03, 14.51], [8.857, 3.04, 15.452], [10.1, 0.626, 17.57], [5.151, 7.71, 19.441], [10.068, 10.186, 21.838], [8.345, 1.155, 16.517], [7.532, 0.36, 10.301], [4.845, 10.451, 10.423], [10.235, 10.524, 14.845], [0.953, 3.988, 19.996], [5.998, 5.372, 15.068], [0.24, 2.192, 16.178], [6.573, 1.392, 17.959], [9.915, 6.254, 14.484], [7.579, 8.623, 12.189], [3.216, 10.624, 18.239], [1.594, 10.117, 16.595], [9.609, 4.129, 17.663], [9.083, 8.145, 15.577]]}, "run_times": ["melt and quench of 2 cells with the learned potential PET-MAD, 64 runs (180 atoms): 2,544 to 5,465 s each on 4 vCPUs (AMD EPYC, Intel Xeon).", "r²SCAN relaxation, 127 runs (180 atoms): 558 to 12,392 s each on 16 vCPUs (AMD EPYC, Intel Xeon).", "HSE06 single point, 4 runs (180 atoms): 775 to 987 s each on 16 vCPUs (AMD EPYC, Intel Xeon)."]}